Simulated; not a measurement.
{"formula": "Mn2CoB2", "space_group": "P4/mbm", "property": "magnetic ground state among collinear orders", "method": {"name": "r²SCAN", "program": "dft", "known_error": "On metals of V to Ni other than oxides and halides in our tests, it told rightly whether a magnet has a net moment or is an antiferromagnet in 82 of 96, made strong magnets' net moments 14% too large on average, and gave moments to 13 of 22 that have no magnetic order. Its competing phases and elements may have used any of our builds. Put on one zero, their energies agreed within 0.13 meV per atom in nine of ten, but about one magnetic run in fifty ended in another state."}, "notes": ["The moments are spins alone, and a site's is that within a sphere whose radius is about 0.4 of its atom's shortest bond.", "The polarisation is averaged over about 0.1 eV.", "Moments that are too large can reverse the polarisation's sign, as they do in iron.", "r²SCAN puts the magnetic metals Cr, Fe and Co too low in energy beside many of their compounds, so one that has been made can seem unstable, most of all where that element is among its competing phases.", "In our tests r²SCAN made most magnetic metals' net moments too large, a few by over half. A weak moment can be several times too large, and even a large one may not be real."], "caution": "Some of these results are doubtful; see the notes after them.", "structure": {"cell": {"a": 5.497, "c": 3.005}, "sites": [["Mn", "4g", 0.1749, 0.6749, 0], ["Co", "2b", 0, 0, 0.5], ["B", "4h", 0.3848, 0.8848, 0.5]], "relaxed_in": "r²SCAN", "starting_structure": "a calculated one from the Alexandria database"}, "values": {"magnetic_order": "ferromagnetic", "kind_of_order_is_decided_in_this_method": true, "net_moment_μB_per_formula_unit": 6.94, "magnetisation_T": 1.78, "site_moments_μB": {"Mn": 2.78, "Co": 1.66, "B": -0.14}, "spin_polarisation_at_fermi_level_percent": 48, "list_of_orders": [{"order": "parallel spins", "energy_meV_per_magnetic_atom": 0}, {"order": "spins opposed in 1/4 of the Co–Mn pairs at 2.52 Å, half of the Mn–Mn pairs at 2.87 Å and half of the Co–Co pairs at 3.89 Å", "energy_meV_per_magnetic_atom": 110}, {"order": "spins opposed in all of the Mn–Mn pairs at 2.87 Å (no moment on Co)", "energy_meV_per_magnetic_atom": 168}]}, "ground_state": {"method": "r²SCAN", "program": "dft", "energy_above_hull_meV_per_atom": 9}, "notes_on_the_results": {"notes": ["By their coarse meshes of k-points, the list's energies can be several meV off.", "This is the lowest state found from 16 collinear starts. The list's distances and energies, per Mn or Co atom, are from rougher runs with fewer k-points, on the structure relaxed from parallel spins. With the two compared states relaxed and with the full k-points, the best other state lies 95 meV per Mn or Co atom higher. The list leaves out further states, from +172 up."]}}